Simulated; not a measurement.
{"formula": "Cu2GaAl3", "space_group": "P-4m2", "property": "surface energy and work function", "of": {"face": "(1 0 0)", "terminations": ["CuGaAl, with CuAl2 at 2.03 Å beneath it as cut", "CuAl2, with CuGaAl at 2.02 Å beneath it as cut"]}, "method": {"name": "r²SCAN on a slab", "program": "dft", "known_error": "In our r²SCAN tests, work functions were 0.2 eV too low on average and up to 0.7 (37 faces of 16 crystals), and five elements' mean surface energies within 21% of measurement; compounds' are untested."}, "notes": ["The surface stress is rough: in our test on one face of a metal, it went from 0.8 to 1.9 N/m with the mesh and the thickness.", "The cut breaks 12.9 Cu–Al (2.48 to 2.49 Å), 8.6 Al–Al (2.86 Å), 8.6 Ga–Al (2.86 Å) and 4.3 Cu–Ga (2.49 Å) bonds per nm², for the two new faces together.", "The slab's two sides differ, so its energy and stress are their means, and any pair of numbers is in the order of the terminations.", "The slab is bare and stoichiometric. A learned potential (PET-OMat) chose its cut and starting positions, from which r²SCAN relaxed it, with its middle held. A reconstruction may have been missed, and no other thickness was tried."], "structure": {"cell": {"a": 4.05, "c": 5.732}, "sites": [["Cu", "2g", 0, 0.5, 0.2515], ["Ga", "1a", 0, 0, 0], ["Al", "1b", 0.5, 0.5, 0], ["Al", "1c", 0.5, 0.5, 0.5], ["Al", "1d", 0, 0, 0.5]], "relaxed_in": "r²SCAN", "starting_structure": "a calculated one from the Open Quantum Materials Database", "slab": {"atoms": 24, "thickness_A": 16.2, "surface_cell": {"a": 4.05, "b": 5.73, "gamma": 90.0}}}, "values": {"mean_surface_energy_J_per_m2": 1.36, "work_function_eV": [4.63, 4.59], "mean_tensile_surface_stress_averaged_over_directions_N_per_m": 1.3, "outer_atoms_move_out_from_slab_middle_A": [{"Cu": 0.0, "Ga": -0.01, "Al": -0.02}, {"Cu": -0.01, "Al": -0.02}]}, "ground_state": {"method": "r²SCAN", "program": "dft", "energy_above_hull_meV_per_atom": 3, "magnetic_order": "none"}, "notes_on_the_results": {"notes": ["Another cut of this face gives 1.46 J/m²."]}, "run_times": {"this_property": ["The learned potential PET-OMat, first guess at the structure, which DFT may not use (6 atoms): 8 s on 4 vCPUs (AMD EPYC).", "The learned potential PET-OMat, screening and relaxations of candidate slabs, 3 runs (at most 112 atoms): from 41 s (1 face) to 3.8 min (12 faces) on 16 vCPUs (AMD EPYC), summing to 5.2 min.", "r²SCAN relaxation in a fixed cell, 5 runs (cell with vacuum, 4 steps): from 11 s (18 atoms, 81 k-points) to 45 s (48 atoms, 36 k-points) on 16 vCPUs (AMD EPYC), summing to 2.3 min.", "r²SCAN single point, 7 runs: from 15 s (12 atoms, 1,200 k-points) to 79 s (48 atoms, 70 k-points, cell with vacuum) on 16 vCPUs (Intel Xeon), summing to 5.8 min.", "r²SCAN single point, 3 runs (6 atoms): from 46 s (2,352 k-points) to 89 s (2,240 k-points) on 4 vCPUs (Intel Xeon), summing to 3.3 min.", "Together these used 3.8 vCPU-hours.", "These runs were for 5 cuts of its faces together."]}}